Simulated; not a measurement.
{"formula": "Na2LaPuS4", "space_group": "P2/m", "property": "band gap", "method": {"name": "HSE06, without phonons or spin–orbit coupling", "program": "dft", "known_error": "We have no test on such magnets, and in our tests on four magnetic dioxides of actinides HSE06 missed the measured gap by 0.3 eV on average."}, "notes": ["The least direct gap is taken within one spin.", "Spin–orbit coupling, which is left out, splits a partly filled f shell, and may change this gap markedly.", "Coordinates of k are in the reciprocal axes of the conventional cell.", "The remaining notes are on the crystal's structure and ground state.", "A partly filled 5f shell has several states in r²SCAN, and a calculation can end in one that is up to 0.1 eV per atom above the lowest, with another gap and another ranking of the magnetic orders.", "r²SCAN puts the filled 5f levels of plutonium too high and the empty ones too low, so the real gap may be much wider than r²SCAN's.", "r²SCAN can choose the wrong magnetic order, or give one to a crystal that really has none."], "caution": "The crystal's structure or ground state is in some doubt; see the notes after the results.", "values": {"band_gap_eV": 2.2, "gap_type": "indirect", "valence_top_at": "Γ", "conduction_bottom_at": "zone-boundary point k = (0.5, 0.5, −0.5)", "least_direct_gap_eV": 2.27, "least_direct_gap_at": "Γ", "band_gap_with_spin_orbit_eV": null}, "structure": {"cell": {"a": 7.027, "b": 4.173, "c": 7.186, "beta": 110.04}, "sites": [["Na", "1a", 0, 0, 0], ["Na", "1f", 0, 0.5, 0.5], ["La", "1e", 0.5, 0.5, 0], ["Pu", "1g", 0.5, 0, 0.5], ["S", "2m", 0.2643, 0, 0.7481], ["S", "2n", 0.2679, 0.5, 0.263]], "relaxed_in": "r²SCAN", "starting_structure": "a calculated one from the Alexandria database"}, "ground_state": {"method": "r²SCAN", "program": "dft", "energy_above_hull_meV_per_atom": 3, "band_gap_eV": 0.76, "band_gap_with_spin_orbit_eV": 0.61, "magnetic_order": "ferromagnetic", "kind_of_order_is_decided_in_this_method": false}, "notes_on_the_results": {"notes": ["Both edges belong to the majority spin.", "HSE06 with spin–orbit coupling isn't set up here for magnets. The change that the coupling makes in r²SCAN would leave a gap of 2.05 eV, but what it does to this partly filled shell there needn't hold in HSE06.", "The remaining notes are on the crystal's structure and ground state.", "The ground state's moments on plutonium are the spins alone, without the orbital moments that spin–orbit coupling brings. The real moments on plutonium, and their order, may be quite different, or they may vanish.", "The magnetic order is undecided, since the lowest states are too close to rank with confidence.", "The gap depends on the order: in r²SCAN and on the same k-points, another state, with opposed spins and no net moment, has a gap that is 0.23 eV wider."]}, "run_times": {"this_property": ["HSE06 single point with band energies, 2 runs (8 atoms, 45 k-points, bands at 7 k-points, spin-polarised): 2.8 to 3.5 min each on 16 vCPUs (Intel Xeon).", "PBEsol+U single point, 2 runs (8 atoms, 12 k-points, spin-polarised): 8 to 21 s each on 4 vCPUs (Intel Xeon).", "PBEsol+U search for the lowest filling of the orbitals (8 atoms, 12 k-points, spin-polarised, light settings): 29 s on 4 vCPUs (Intel Xeon).", "Together these used 1.7 vCPU-hours."]}}